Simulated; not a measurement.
{"formula": "C10H10ClNO", "space_group": "P2_1", "property": "spin–orbit splittings at the band edges", "method": {"name": "r²SCAN with spin–orbit coupling", "program": "dft", "known_error": "In our tests on 11 semiconductors with no atom heavier than tellurium, r²SCAN's split-off energies were typically 5% under the measured ones (in Carrier and Wei, arXiv:cond-mat/0403409), while its gaps are usually too narrow, and its spin splittings have had only one test against measurement (Sakano et al., arXiv:1205.3005)."}, "notes": ["The bands, and so the gap, were made self-consistent with spin–orbit coupling, with no atom moved.", "Coordinates of k are in the reciprocal axes of the conventional cell.", "The remaining notes are on the crystal's structure and ground state.", "In a crystal of molecules, the gap in r²SCAN+rVV10 was typically 35 to 45% narrower than by G₀W₀ in our tests."], "structure": {"cell": {"a": 5.15, "b": 13.291, "c": 6.596, "beta": 99.69}, "sites": [["C", "2a", 0.0015, 0, 0.4125], ["C", "2a", 0.0832, 0.4658, 0.4136], ["C", "2a", 0.0983, 0.5897, 0.6801], ["C", "2a", 0.2765, 0.5201, 0.3314], ["C", "2a", 0.2843, 0.6474, 0.6025], ["C", "2a", 0.3233, 0.2606, 0.5889], ["C", "2a", 0.3729, 0.4829, 0.1581], ["C", "2a", 0.3492, 0.1264, 0.831], ["C", "2a", 0.3792, 0.6123, 0.4239], ["C", "2a", 0.4395, 0.0357, 0.9216], ["H", "2a", -0.0045, 0.8983, 0.6658], ["H", "2a", 0.032, 0.6177, 0.8173], ["H", "2a", 0.1437, 0.9569, 0.3442], ["H", "2a", 0.1774, 0.2819, 0.6824], ["H", "2a", 0.2041, 0.1725, 0.8895], ["H", "2a", 0.2346, 0.254, 0.4283], ["H", "2a", 0.2941, 0.4124, 0.0907], ["H", "2a", 0.286, 0.75, 0.8128], ["H", "2a", 0.3578, 0.0077, 0.0515], ["H", "2a", 0.4817, 0.3155, 0.6059], ["O", "2a", 0.3758, 0.7333, 0.6926], ["N", "2a", 0.4335, 0.1626, 0.6653], ["Cl", "2a", 0.12, 0.7984, 0.036]], "relaxed_in": "r²SCAN+rVV10", "starting_structure": "a measured one from the Crystallography Open Database"}, "values": {"r²SCAN_gap_without_the_coupling_eV": 2.2, "r²SCAN_gap_with_the_coupling_eV": 2.2, "valence_top_at": "zone-boundary point k = (0.5, 0, 0)", "conduction_bottom_at": "zone-boundary point k = (0.5, 0, −0.5)", "valence_spin_splitting_meV": 0, "valence_spin_splitting_coefficient_α_eV_Å": "under 0.05", "conduction_spin_splitting_meV": 0, "conduction_spin_splitting_coefficient_α_eV_Å": "under 0.05"}, "ground_state": {"method": "r²SCAN+rVV10", "program": "dft", "energy_above_hull_meV_per_atom": 203, "magnetic_order": "none"}, "notes_on_the_results": {"notes": ["Without the coupling, neither edge is a threefold level that lies clear of the other bands, so no split-off energy is given.", "Spins at the valence edge: the band's two branches lie within 1 meV of each other. Near the zone-boundary point k = (0.5, 0, 0) they have no splitting that is linear in k, or one with a coefficient under 0.05 eV Å.", "Spins at the conduction edge: the band's two branches lie within 1 meV of each other. Near the zone-boundary point k = (0.5, 0, −0.5) they have no splitting that is linear in k, or one with a coefficient under 0.05 eV Å."]}, "run_times": {"this_property": ["r²SCAN single point (46 atoms, 20 k-points): 31 s on 4 vCPUs (Intel Xeon).", "r²SCAN single point (46 atoms, 80 k-points): 17 s on 16 vCPUs (AMD EPYC).", "r²SCAN single point with band energies, 3 runs (46 atoms, 20 k-points): from 10 s (bands at 20 k-points) to 15 s (bands at 62 k-points) on 16 vCPUs (AMD EPYC), summing to 36 s.", "r²SCAN+SOC single point with band energies (46 atoms, 20 k-points, with a search for the band edges over many further k-points): 68 s on 16 vCPUs (AMD EPYC).", "Together these used 34 vCPU-minutes."]}}